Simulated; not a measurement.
{"formula": "Y6Mg5In", "space_group": "Cmmm", "property": "Bader charges", "method": {"name": "r²SCAN, with Bader's analysis of the density", "program": "our DFT code", "known_error": "In our tests on over 100 crystals, our DFT code's and VASP's mean charges of an element differed by 0.01 e in the median, and by about 0.3 e at most, in perchlorates, where our DFT code's match a calculation with all the electrons."}, "notes": ["Sites are numbered by element in the order of the structure's list, and are given only where an element's atoms differ by 0.05 e or more.", "A Bader charge is not an oxidation state: in a salt it's usually smaller, and in an alloy it also counts how the atoms share the space.", "Our own script averages the atoms' charges, and gives any maximum of the density on a bond between two like atoms of a non-metal or metalloid to those atoms.", "Electrons between the atoms, as in an electride, count as an atom's unless the density has a maximum there."], "values": {"mean_charges_e": {"Y": 1.11, "Mg": -0.86, "In": -2.37}, "charges_of_unlike_sites_e": {"Y1": 1.16, "Y2": 1.09, "Mg1": -0.83, "Mg2": -0.95, "Mg3": -0.78}, "mean_basin_volumes_Å3": {"Y": 22.5, "Mg": 29.8, "In": 44.8}}, "structure": {"cell": {"a": 5.375, "b": 16.15, "c": 7.578}, "sites": [["Y", "4k", 0, 0, 0.2514], ["Y", "8n", 0, 0.3342, 0.2501], ["Mg", "2b", 0.5, 0, 0], ["Mg", "4i", 0, 0.1669, 0], ["Mg", "4j", 0, 0.171, 0.5], ["In", "2c", 0.5, 0, 0.5]], "relaxed_in": "r²SCAN", "starting_structure": "a calculated one from the Alexandria database"}, "ground_state": {"method": "r²SCAN", "program": "our DFT code", "energy_above_hull_meV_per_atom": 0, "magnetic_order": "none"}, "run_times": {"this_property": ["Our DFT code, r²SCAN single point with Bader charges (12 atoms, 270 k-points): 13 s on 16 vCPUs (AMD EPYC)."]}}